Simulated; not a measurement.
{"formula": "K2PbP4O12", "space_group": "I-4", "property": "piezoelectric response", "method": {"name": "r²SCAN, from the Berry phases and stresses of strained cells, the Born charges and the vibrations at Γ, at 0 K", "program": "dft", "known_error": "In our tests of r²SCAN on three crystals like wurtzite, d₃₃ was 2 to 20% from the measured one, and a soft crystal's coefficients, or those whose electrons' and atoms' parts largely cancel, can be much further off."}, "notes": ["The coefficients are the independent ones of one domain, in Voigt's notation, with x along a and y in the plane of a and b. e is for a held strain, and d for a free crystal. Both change sign in the inverted crystal.", "The values leave out spin–orbit coupling.", "The remaining notes are on the crystal's structure and ground state.", "The gap in r²SCAN is typically 20 to 30% too narrow, by our tests.", "With spin–orbit coupling a gap in r²SCAN is usually too narrow, so it needn't be nearer the real one than the gap without."], "caution": "The crystal's structure or ground state is in some doubt; see the notes after the results.", "values": {"largest_longitudinal_e_C_per_m2": 0.39, "largest_longitudinal_d_pC_per_N": 11.5, "largest_shear_d_pC_per_N": 37.4, "size_of_hydrostatic_d_pC_per_N": 0.0, "largest_longitudinal_g_mV_m_per_N": 124, "largest_thickness_coupling_k2_percent": 3.2, "largest_shear_thickness_coupling_k2_percent": 9.2, "largest_clamped_film_e31f_C_per_m2": 0.61, "largest_harvesting_figure_GPa": 3.8, "e_C_per_m2": {"e14": 0.12, "e15": 0.21, "e31": 0.25, "e36": 0.52}, "d_pC_per_N": {"d14": 6.4, "d15": 10.9, "d31": 7.4, "d36": 34.3}, "elastic_constants_GPa": {"C11": 61.0, "C12": 8.7, "C13": 13.9, "C33": 62.5, "C44": 18.9, "C66": 17.0, "C16": -4.1}}, "structure": {"cell": {"a": 7.423, "c": 10.276}, "sites": [["K", "4e", 0, 0, 0.1729], ["Pb", "2c", 0, 0.5, 0.25], ["P", "8g", 0.1577, 0.2214, 0.5351], ["O", "8g", 0.0557, 0.8019, 0.562], ["O", "8g", 0.1105, 0.6959, 0.0381], ["O", "8g", 0.1919, 0.7578, 0.3348]], "relaxed_in": "r²SCAN", "starting_structure": "a calculated one from the Materials Cloud three-dimensional crystals database, as copied in the data set Massive Atomic Diversity"}, "ground_state": {"method": "r²SCAN", "program": "dft", "energy_above_hull_meV_per_atom": 0, "magnetic_order": "none"}, "notes_on_the_results": {"notes": ["The longitudinal e is largest in size along (x, y, z) = (0.74, 0.34, 0.58), at +0.39 C/m². Of that, −0.12 comes from the electrons with the atoms held, and +0.51 from the atoms' shifts.", "A plate's most nearly longitudinal thickness vibration has a coupling k² of up to 3.2%, with the plate's normal along (x, y, z) = (0.75, 0.38, 0.54). Along it, the static permittivity with the cell held is 9.5, and the stiffness against stretching is 52 GPa. A shear thickness vibration's k² is up to 9.2%, with the normal along (x, y, z) = (0.23, 0.72, 0.66). Its motion is along (x, y, z) = (0.98, −0.16, −0.11), with an e of 0.39 C/m² in size and a stiffness at zero field of 17.1 GPa. The static permittivity along that normal is 9.8.", "In a film that its substrate holds in the plane, the transverse coefficient e₃₁,f, which is the charge on its faces for a stretch in the plane, is up to 0.61 C/m² in size, with the film's normal along (x, y, z) = (0.43, 0.21, 0.88). With that normal, e₃₁,f is −0.61 C/m² for a stretch along (x, y, z) = (−0.55, 0.83, 0.08), against +0.26 for one across that. Of the −0.61, +0.07 comes from the electrons with the atoms held, and −0.68 from the atoms' shifts, to which the vibration at 109 cm⁻¹ (51% K and 43% O, by kinetic energy) gives −0.36. The harvesting figure e₃₁,f²/ε is up to 3.8 GPa, with the normal along (x, y, z) = (0.47, 0.23, 0.85), where the film's relative permittivity is 11.0.", "In size, the largest longitudinal d is 11.5 pC/N, along (x, y, z) = (0.73, 0.36, 0.58). The largest voltage coefficient g of a plate with electrodes on its faces, which is d over the free crystal's permittivity, both along its normal, is 124 mV m/N, along (x, y, z) = (0.76, 0.37, 0.53). The largest shear coefficient of any cut is 37.4 pC/N in size, with the field along c, and the shear in the plane normal to the field. The crystal isn't polar, so an equal pressure on all sides gives no polarisation.", "The remaining notes are on the crystal's structure and ground state.", "Learned potentials relaxed some other structures of this formula and put them higher, and DFT didn't calculate them, so one may still be lower."]}, "run_times": {"this_property": ["r²SCAN DFPT Γ-point phonons, permittivity and Born charges with their ground state (19 atoms, 3×3×3 k-mesh, further k-points of its own for the field's response): 52 s on 16 vCPUs (AMD EPYC).", "r²SCAN single point with Berry-phase polarisation, 3 runs (19 atoms, 4×4×4 k-mesh): 15 to 21 s each on 4 vCPUs (AMD EPYC), summing to 55 s.", "r²SCAN single point with Berry-phase polarisation, 2 runs (19 atoms, 4×4×4 k-mesh): 10 to 12 s each on 16 vCPUs (AMD EPYC).", "Together these used 23 vCPU-minutes."]}}